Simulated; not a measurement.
{"material": "amorphous SiO₂/largely crystalline HfO₂ with an oxide layer of 50% Al and 50% B", "family": "dipole layers between amorphous silica and largely crystalline hafnia", "design": {"dopant": "Al", "codopant": "B", "share": 50}, "added_cations_1e14_per_cm2": {"Al": 3.63, "B": 3.63}, "method": "Learned potentials made this structure. NEP89 quenched the two films, and PET-MAD relaxed them, and then, with every mass set to 25 u, melted the middle of the stack at 5000 K, held it at 3200 K for 4.5 ps, cooled it to 1400 K in 9 ps and then to 100 K, and relaxed it. r²SCAN at 500 eV (PAW, Γ point, dipole correction) then relaxed it for up to 12 steps, towards 0.12 eV/Å. Atoms tagged 0 stayed where the potentials put them, and those tagged 2 moved as one body. The undoped stacks' and crystalline oxides' values were calculated beforehand in the DFT code, with the same PAW files. A threshold shift is the vacuum step of a blank, which is the same stack with a layer of HfO₂, less this stack's.", "check_against_measurements": "This method missed its check: for six elements, differences between mean shifts were 0.32 V off, where 0.25 was allowed and predicting no change gives 0.44. That supports a large change's direction, and not its size. The other quantities are unchecked. Measured with Al alone, in other stacks: +40 mV for each 10¹⁴/cm² (Suarez-Segovia et al., IEEE Electron Device Letters), and +0.12 V for 0.56 nm of its oxide (Zheng et al., IEEE Transactions on Electron Devices, 2022). No measured shift was compared for B.", "limits": "There is no silicon channel, gate metal or fixed charge, and the layer was put at the interface by hand. The potentials have no explicit long-range electrostatics. PET-MAD's energies favour large dipoles more than r²SCAN's do, so it probably exaggerates differences between layers. The slab's free faces can set its gap. The melt's height is fixed by an assumed volume for each oxide, which the added thickness mostly repeats.", "note": "This is one small glass. Its step scatters from glass to glass by 0.6 to 1.2 V, depending on the layer, so only the mean of many is a prediction. A state's shares are as the DFT code divides it among the atoms, and another division would give other shares.", "zero_of_the_shifts": "The blank only adds HfO₂ to HfO₂, which should shift nothing, yet its vacuum step lies 0.26 ± 0.05 V from that of the stack with no layer, for an unknown cause. So the zero of these shifts is unsure by about that much, and those from the blank were mostly more negative than the measured ones.", "threshold_shift_of_all_cells_V": {"mean": 0.003, "standard_error": 0.094, "cells": 128, "mean_from_the_stack_with_no_layer": 0.268}, "r2SCAN": {"vacuum_step_hafnia_less_silica_eV": -0.209, "slab_gap_eV": 3.619, "highest_filled_state_shares": {"O": 0.96, "Si": 0.0, "Hf": 0.04, "Al": 0.0, "B": 0.0}, "lowest_empty_state_shares": {"O": 0.57, "Si": 0.41, "Hf": 0.02, "Al": 0.0, "B": 0.0}, "threshold_shift_V": -1.468, "largest_force_left_eV_per_angstrom": 0.04, "dopants": {"Al": {"effective_coordination_number": 4.2, "oxygen_bond_angstrom": 1.809, "share_of_its_oxygens_on_Si": 0.07, "share_of_its_oxygens_on_Hf": 0.87}, "B": {"effective_coordination_number": 3.16, "oxygen_bond_angstrom": 1.399, "share_of_its_oxygens_on_Si": 0.38, "share_of_its_oxygens_on_Hf": 0.54}}, "Si_O_Si_bridges": 42, "oxygens_on_one_Si": 11, "O_O_bonds": 0}, "structure_from_the_learned_potentials": {"cell_angstrom": [10.5, 10.5, 29.0], "elements": "O O O O Si O O Si Si Si O O Si O O O O Si Si O O O O O Si Si O Si O O O O O Si Si Si O Si Si Si Si O O O O O O Si O O O O O O O O O O Si Si Si O O Si O O Si O O O Si O O O Hf O O Hf O O O Hf O O Hf O Hf Hf O O O O Hf Hf Hf O O O Hf Hf O O O O O O O Hf Hf Hf Hf O O Hf Hf O O O O Hf O O Hf Hf O Hf O Hf O O O Hf O O O O O O Hf O O O O O O O Al O B Al B Al O O O O O O O B O B Al O", "tags": "01001011111001110110111010011010100000000111001001101010000100000110111021211212122221222112111221122222221111111222111112112112121212122222121111111111111111111111", "positions_angstrom": [[6.782, 2.084, 7.731], [9.115, 8.365, 11.107], [2.41, 1.189, 8.529], [6.141, 0.869, 5.492], [1.231, 6.042, 12.39], [6.708, 7.78, 6.76], [7.588, 8.559, 18.315], [10.357, 0.758, 11.813], [10.222, 5.151, 10.026], [8.391, 9.862, 17.814], [6.938, 3.196, 14.55], [4.824, 8.987, 5.613], [7.979, 6.825, 7.178], [5.625, 2.188, 12.353], [4.624, 6.189, 10.093], [0.963, 5.918, 10.755], [10.348, 5.186, 8.414], [2.435, 0.458, 9.996], [8.375, 7.386, 10.094], [9.706, 1.882, 8.134], [1.297, 0.788, 11.08], [8.515, 7.974, 13.772], [8.797, 5.873, 10.425], [5.014, 4.557, 7.929], [4.945, 2.091, 10.855], [10.426, 5.354, 6.798], [1.465, 5.712, 6.346], [9.96, 3.646, 12.428], [2.219, 9.394, 9.535], [2.702, 5.34, 8.624], [10.04, 3.727, 10.776], [10.083, 3.88, 6.242], [10.204, 2.072, 12.744], [9.359, 0.531, 8.968], [7.016, 2.098, 6.119], [4.957, 0.007, 6.22], [5.346, 5.989, 5.67], [6.513, 0.741, 8.588], [1.21, 9.049, 8.252], [5.143, 7.518, 6.28], [9.977, 2.309, 6.588], [6.766, 7.558, 10.433], [10.134, 9.959, 12.769], [9.159, 3.963, 15.348], [9.336, 6.486, 6.303], [7.905, 10.429, 8.607], [3.747, 1.003, 10.778], [2.366, 6.455, 7.497], [0.948, 1.643, 6.253], [8.132, 9.762, 16.077], [6.116, 1.358, 10.013], [7.331, 5.355, 7.367], [0.438, 7.414, 12.788], [8.602, 1.874, 5.779], [4.396, 3.572, 10.247], [1.222, 7.476, 8.042], [6.362, 3.542, 5.718], [3.753, 7.246, 7.143], [2.174, 0.802, 6.933], [5.705, 6.644, 11.131], [5.979, 4.816, 6.648], [10.334, 9.829, 8.527], [5.356, 10.391, 7.817], [4.13, 4.898, 9.245], [1.809, 9.721, 6.904], [2.782, 6.112, 12.827], [6.112, 1.944, 13.905], [3.577, 0.885, 6.112], [9.321, 0.8, 10.557], [5.639, 6.331, 12.626], [9.656, 8.399, 12.681], [8.545, 7.534, 8.498], [7.57, 5.63, 21.682], [7.655, 0.788, 18.17], [2.318, 6.749, 21.978], [2.241, 6.813, 19.888], [8.554, 6.442, 17.071], [9.32, 1.497, 21.98], [1.075, 6.847, 17.762], [7.568, 8.156, 21.49], [6.535, 4.62, 19.415], [4.068, 4.165, 23.078], [4.06, 2.909, 21.495], [5.818, 8.122, 23.441], [2.318, 1.5, 21.98], [3.947, 2.712, 17.868], [5.82, 6.748, 21.973], [4.067, 9.414, 23.076], [2.321, 5.315, 23.508], [1.048, 2.021, 17.56], [2.959, 7.399, 15.298], [0.565, 8.155, 21.492], [5.435, 1.079, 17.936], [3.948, 9.167, 15.91], [4.513, 3.788, 19.503], [5.821, 5.314, 23.502], [0.566, 2.906, 21.497], [5.313, 10.121, 19.293], [1.689, 0.153, 18.011], [5.819, 1.498, 21.978], [9.319, 2.87, 23.45], [2.316, 8.122, 23.448], [5.818, 0.062, 23.505], [2.319, 0.064, 23.506], [4.068, 0.383, 21.686], [7.568, 2.906, 21.494], [3.548, 10.5, 14.524], [7.552, 7.286, 15.398], [7.76, 2.945, 19.068], [7.485, 6.63, 18.905], [4.216, 8.595, 19.497], [0.603, 4.657, 12.999], [2.176, 9.262, 19.376], [0.568, 9.411, 23.077], [7.569, 9.41, 23.075], [9.319, 0.06, 23.507], [4.036, 5.493, 18.211], [1.76, 9.228, 16.498], [5.698, 7.14, 19.829], [0.63, 2.897, 19.397], [9.354, 6.879, 19.807], [7.569, 0.381, 21.688], [10.089, 5.122, 16.599], [4.251, 6.303, 14.212], [9.318, 8.119, 23.444], [0.535, 7.987, 19.389], [1.623, 4.519, 17.058], [7.57, 4.164, 23.075], [9.468, 4.058, 18.452], [9.318, 5.313, 23.504], [4.78, 1.995, 14.803], [0.569, 4.162, 23.081], [3.627, 0.108, 17.406], [5.818, 2.873, 23.446], [7.326, 5.394, 14.882], [0.569, 0.379, 21.687], [0.571, 5.628, 21.688], [2.317, 2.873, 23.452], [9.321, 6.747, 21.975], [4.06, 8.158, 21.492], [2.33, 4.15, 19.568], [4.068, 5.632, 21.687], [5.786, 2.14, 19.72], [0.127, 6.59, 15.386], [2.532, 2.017, 15.375], [9.389, 1.904, 19.887], [2.24, 5.593, 18.501], [8.537, 4.144, 13.016], [3.565, 1.332, 14.861], [2.432, 2.949, 16.828], [7.009, 10.427, 15.522], [1.358, 7.558, 16.084], [1.963, 1.392, 19.803], [6.094, 6.134, 17.18], [4.645, 4.795, 15.323], [5.56, 7.817, 15.015], [7.005, 0.596, 14.312], [5.841, 10.334, 16.256], [6.604, 3.043, 17.264], [8.14, 4.155, 14.369], [10.026, 9.658, 18.266], [4.851, 6.456, 17.652], [6.205, 4.264, 15.983], [4.34, 7.759, 17.604]]}, "structure_after_r2SCAN": {"cell_angstrom": [10.5, 10.5, 29.0], "elements": "O O O O Si O O Si Si Si O O Si O O O O Si Si O O O O O Si Si O Si O O O O O Si Si Si O Si Si Si Si O O O O O O Si O O O O O O O O O O Si Si Si O O Si O O Si O O O Si O O O Hf O O Hf O O O Hf O O Hf O Hf Hf O O O O Hf Hf Hf O O O Hf Hf O O O O O O O Hf Hf Hf Hf O O Hf Hf O O O O Hf O O Hf Hf O Hf O Hf O O O Hf O O O O O O Hf O O O O O O O Al O B Al B Al O O O O O O O B O B Al O", "tags": "01001011111001110110111010011010100000000111001001101010000100000110111021211212122221222112111221122222221111111222111112112112121212122222121111111111111111111111", "positions_angstrom": [[6.782, 2.084, 7.731], [9.111, 8.533, 10.982], [2.41, 1.189, 8.529], [6.141, 0.869, 5.492], [1.1, 6.206, 12.281], [6.708, 7.78, 6.76], [7.296, 8.956, 18.114], [10.312, 0.906, 11.798], [10.13, 5.231, 10.001], [8.102, 10.22, 17.558], [6.751, 3.509, 14.372], [4.824, 8.987, 5.613], [7.979, 6.825, 7.178], [5.488, 2.366, 12.259], [4.697, 6.194, 10.01], [0.855, 6.053, 10.662], [10.348, 5.186, 8.414], [2.39, 0.478, 10.002], [8.342, 7.485, 10.079], [9.706, 1.882, 8.134], [1.251, 0.904, 11.047], [8.309, 8.214, 13.542], [8.718, 5.964, 10.43], [5.014, 4.557, 7.929], [4.872, 2.11, 10.789], [10.426, 5.354, 6.798], [1.465, 5.712, 6.346], [9.849, 3.791, 12.38], [2.185, 9.408, 9.557], [2.702, 5.34, 8.624], [9.978, 3.808, 10.733], [10.083, 3.88, 6.242], [10.118, 2.224, 12.716], [9.359, 0.531, 8.968], [7.016, 2.098, 6.119], [4.957, 0.007, 6.22], [5.346, 5.989, 5.67], [6.513, 0.741, 8.588], [1.21, 9.049, 8.252], [5.143, 7.518, 6.28], [9.977, 2.309, 6.588], [6.74, 7.724, 10.378], [10.086, 10.11, 12.742], [8.956, 4.281, 15.171], [9.336, 6.486, 6.303], [7.905, 10.429, 8.607], [3.726, 0.969, 10.763], [2.366, 6.455, 7.497], [0.948, 1.643, 6.253], [7.867, 9.978, 15.838], [6.071, 1.365, 9.996], [7.331, 5.355, 7.367], [0.335, 7.586, 12.669], [8.602, 1.874, 5.779], [4.293, 3.555, 10.184], [1.222, 7.476, 8.042], [6.362, 3.542, 5.718], [3.753, 7.246, 7.143], [2.174, 0.802, 6.933], [5.66, 6.828, 11.057], [5.979, 4.816, 6.648], [10.334, 9.829, 8.527], [5.356, 10.391, 7.817], [4.13, 4.898, 9.245], [1.809, 9.721, 6.904], [2.661, 6.283, 12.623], [5.951, 2.221, 13.804], [3.577, 0.885, 6.112], [9.286, 0.885, 10.534], [5.489, 6.629, 12.552], [9.559, 8.578, 12.579], [8.545, 7.534, 8.498], [7.283, 6.081, 21.333], [7.373, 1.165, 17.819], [2.031, 7.2, 21.629], [1.987, 7.276, 19.543], [8.282, 6.838, 16.827], [9.033, 1.949, 21.631], [0.799, 7.27, 17.447], [7.281, 8.608, 21.141], [6.246, 5.039, 19.1], [3.781, 4.617, 22.729], [3.773, 3.36, 21.146], [5.532, 8.573, 23.092], [2.031, 1.952, 21.631], [3.669, 3.144, 17.541], [5.533, 7.199, 21.624], [3.781, 9.866, 22.727], [2.034, 5.766, 23.159], [0.801, 2.48, 17.188], [2.667, 7.778, 14.987], [0.278, 8.607, 21.143], [5.156, 1.499, 17.587], [3.672, 9.557, 15.575], [4.226, 4.217, 19.171], [5.535, 5.765, 23.153], [0.28, 3.358, 21.148], [4.974, 10.558, 18.942], [1.426, 0.602, 17.638], [5.533, 1.949, 21.629], [9.032, 3.322, 23.101], [2.029, 8.574, 23.099], [5.532, 0.513, 23.156], [2.033, 0.515, 23.157], [3.781, 0.834, 21.337], [7.281, 3.357, 21.145], [3.31, 10.922, 14.188], [7.293, 7.619, 15.175], [7.476, 3.35, 18.789], [7.214, 7.03, 18.656], [3.9, 9.019, 19.162], [0.475, 4.838, 12.933], [1.895, 9.713, 19.0], [0.282, 9.862, 22.728], [7.282, 9.862, 22.726], [9.033, 0.512, 23.158], [3.775, 5.932, 17.902], [1.474, 9.642, 16.144], [5.394, 7.562, 19.491], [0.355, 3.327, 19.053], [9.101, 7.303, 19.486], [7.282, 0.832, 21.339], [9.84, 5.528, 16.362], [4.028, 6.633, 14.042], [9.031, 8.57, 23.095], [0.253, 8.439, 19.056], [1.395, 4.977, 16.713], [7.284, 4.615, 22.726], [9.207, 4.504, 18.18], [9.031, 5.764, 23.155], [4.636, 2.294, 14.731], [0.282, 4.614, 22.732], [3.338, 0.568, 17.004], [5.531, 3.325, 23.097], [7.125, 5.706, 14.647], [0.282, 0.831, 21.338], [0.284, 6.079, 21.339], [2.031, 3.324, 23.103], [9.034, 7.198, 21.626], [3.773, 8.609, 21.143], [2.038, 4.598, 19.234], [3.781, 6.083, 21.338], [5.506, 2.558, 19.388], [-0.203, 7.009, 15.131], [2.331, 2.5, 14.989], [9.115, 2.313, 19.537], [1.982, 6.041, 18.178], [8.395, 4.328, 12.846], [3.357, 1.733, 14.593], [2.196, 3.405, 16.464], [6.768, 10.677, 15.306], [1.066, 7.973, 15.767], [1.677, 1.828, 19.444], [5.832, 6.567, 16.87], [4.386, 5.104, 15.117], [5.3, 8.197, 14.74], [6.846, 0.882, 14.132], [5.587, 10.612, 16.001], [6.339, 3.438, 17.0], [7.949, 4.435, 14.19], [9.736, 10.054, 17.965], [4.595, 6.895, 17.358], [5.971, 4.641, 15.737], [4.059, 8.185, 17.272]]}, "run_times": ["melt and quench of 2 cells with the learned potential PET-MAD, 64 runs (164 atoms): 2,103 to 6,297 s each on 4 vCPUs (AMD EPYC, Intel Xeon).", "r²SCAN relaxation, 128 runs (164 atoms): 118 to 925 s each on 16 vCPUs (AMD EPYC, Intel Xeon).", "HSE06 single point, 4 runs (164 atoms): 369 to 558 s each on 16 vCPUs (AMD EPYC)."]}